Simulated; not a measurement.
{"formula": "NbBr4", "space_group": "C2/m", "property": "Seebeck coefficient against doping and temperature", "of": {"carriers": "electrons"}, "method": {"name": "Boltzmann equation at a constant relaxation time, on r²SCAN's bands with spin–orbit coupling and without rVV10", "program": "The DFT code and BoltzTraP2 26.3.1", "known_error": "In our only tests with gaps over 1 eV in r²SCAN, on three oxides and TiCoSb, whose gaps reach 2.2 eV, it fell short of all 14 measured coefficients, typically by a third."}, "notes": ["BoltzTraP2 interpolated the bands from 123 k-points that symmetry leaves distinct, and misses further points near the edges by about 1 meV.", "Each mass is that of one parabolic band with as many electrons and the same conductivity or Seebeck coefficient. Those are of the electrons alone, and count the undoped crystal's own among them.", "The values without an axis are for grains of all orientations side by side. In so low a symmetry the axes are the conductivity's principal ones, which are found anew at each doping and temperature.", "While one sign of carrier conducts, the coefficient depends on how the relaxation time changes with energy, and not on its length. The second set of values has scattering in proportion to the density of states, which in doped crystals missed measurements by more, nearly always falling short, and sometimes had the wrong sign.", "The highest power factor is sought among the dopings of 10¹⁷ to 10²¹ per cm³ that give the coefficient the carriers' own sign, and leave the Fermi level within 0.5 eV of the gap.", "Doping only moves the Fermi level in the static crystal's bands, which is crude at 10²¹ per cm³. Phonon drag and polarons are left out, and whether the crystal can be so doped or so heated isn't calculated."], "caution": "Some of these results are doubtful; see the notes after them.", "structure": {"cell": {"a": 12.381, "b": 7.158, "c": 8.668, "beta": 131.66}, "sites": [["Nb", "4g", 0, 0.2161, 0], ["Br", "4i", 0.2196, 0, 0.1794], ["Br", "4i", 0.3091, 0, 0.8431], ["Br", "8j", 0.0329, 0.2449, 0.3129]], "relaxed_in": "r²SCAN+rVV10", "starting_structure": "a measured one from the Crystallography Open Database"}, "values": {"net_doping_per_cm3": [1e+18, 1e+19, 1e+20, 1e+21], "seebeck_coefficient_microvolt_per_K": {"300 K": [-592, -394, -206, -68], "600 K": [-683, -485, -290, -109], "900 K": [-559, -516, -327, -132]}, "seebeck_coefficient_with_scattering_by_density_of_states_microvolt_per_K": {"300 K": [-528, -331, -146, -17], "600 K": [-620, -422, -227, -58], "900 K": [-573, -470, -278, -94]}, "seebeck_coefficient_by_axis_microvolt_per_K": {"best conducting": {"300 K": [-592, -394, -208, -71], "600 K": [-686, -488, -293, -112], "900 K": [-637, -524, -329, -134]}, "second": {"300 K": [-585, -388, -200, -61], "600 K": [-672, -475, -279, -96], "900 K": [-446, -498, -315, -120]}, "third": {"300 K": [-605, -408, -216, -72], "600 K": [-694, -496, -300, -121], "900 K": [-587, -529, -338, -145]}}, "conductivity_over_relaxation_time_1e18_per_ohm_m_s": {"300 K": [0.013, 0.13, 1.3, 9.3], "600 K": [0.0099, 0.098, 0.95, 7.4], "900 K": [0.02, 0.076, 0.72, 5.8]}, "conductivity_over_relaxation_time_by_axis_1e18_per_ohm_m_s": {"best conducting": {"300 K": [0.018, 0.18, 1.7, 13], "600 K": [0.014, 0.14, 1.3, 11], "900 K": [0.026, 0.11, 1.0, 8.3]}, "second": {"300 K": [0.014, 0.14, 1.4, 9.3], "600 K": [0.01, 0.1, 0.98, 7.1], "900 K": [0.021, 0.075, 0.7, 5.4]}, "third": {"300 K": [0.007, 0.07, 0.69, 5.3], "600 K": [0.0058, 0.058, 0.56, 4.5], "900 K": [0.012, 0.047, 0.44, 3.7]}}, "undoped_seebeck_coefficient_microvolt_per_K": {"600 K": -767, "900 K": -531}, "undoped_seebeck_coefficient_with_scattering_by_density_of_states_microvolt_per_K": {"600 K": -871, "900 K": -581}, "undoped_seebeck_coefficient_by_axis_microvolt_per_K": {"best conducting": {"600 K": -936, "900 K": -653}, "second": {"600 K": -566, "900 K": -371}, "third": {"600 K": -797, "900 K": -568}}, "undoped_conductivity_over_relaxation_time_1e18_per_ohm_m_s": {"600 K": 0.00046, "900 K": 0.016}, "undoped_conductivity_over_relaxation_time_by_axis_1e18_per_ohm_m_s": {"best conducting": {"600 K": 0.00058, "900 K": 0.02}, "second": {"600 K": 0.00053, "900 K": 0.018}, "third": {"600 K": 0.00027, "900 K": 0.0097}}, "undoped_carriers_of_each_sign_per_cm3": {"600 K": 4.2e+16, "900 K": 2e+18}, "fermi_level_above_the_conduction_band_bottom_eV": {"300 K": [-0.11, -0.05, 0.01, 0.13], "600 K": [-0.29, -0.17, -0.05, 0.1], "900 K": [-0.43, -0.32, -0.14, 0.07]}, "conductivity_mass_in_electron_masses": {"300 K": [2.2, 2.2, 2.3, 3.0], "600 K": [2.9, 2.9, 3.0, 3.8], "900 K": [3.8, 3.9, 3.9, 4.9]}, "seebeck_mass_in_electron_masses": {"300 K": [2.1, 2.1, 2.2, 2.3], "600 K": [2.2, 2.2, 2.2, 2.0], "900 K": [2.0, 2.0, 1.9, 1.7]}, "highest_power_factor_over_relaxation_time_1e10_W_per_m_K2_s": {"300 K": 6.0, "600 K": 11, "900 K": 12}, "doping_at_that_power_factor_per_cm3": {"300 K": 3e+20, "600 K": 4e+20, "900 K": 5e+20}, "seebeck_coefficient_at_that_power_factor_microvolt_per_K": {"300 K": -140, "600 K": -175, "900 K": -190}, "gap_of_these_bands_eV": 1.04}, "ground_state": {"method": "r²SCAN+rVV10", "program": "dft", "energy_above_hull_meV_per_atom": 0, "magnetic_order": "none"}, "notes_on_the_results": {"notes": ["The undoped crystal's own electrons and holes change the coefficient by 10 μV/K or more up to 10¹⁸ per cm³ at 900 K, and the second set's often at heavier doping and lower temperature too. Those values hang on the gap, and on giving electrons and holes the same relaxation time. r²SCAN usually makes a gap too narrow. HSE06 gives these bands a gap of 1.75 eV.", "The bands have a gap of 1.04 eV, against a gap of 1.05 eV without spin–orbit coupling.", "Within 0.3 eV of their bottom, the conduction bands have minima at Γ (one valley).", "The undoped values hang on the gap, and the coefficient above all on the assumption that electrons and holes have the same relaxation time. At 600 K they hold only for a perfect crystal, since a real one's defects can outnumber so few carriers. At 600 K the coefficient can be tens of μV/K off, since the sums count no state over 18 kT from the Fermi level. At 300 K the gap is too wide for the sums to give them.", "The remaining notes are on the crystal's structure and ground state.", "At its size, the gap in r²SCAN+rVV10 is typically 20 to 40% too narrow, by our tests, and can be under half the real one."]}, "run_times": {"this_property": ["r²SCAN single point, 2 runs (10 atoms): 5 s (32 k-points) and 11 s (135 k-points) on 4 vCPUs (AMD EPYC).", "r²SCAN single point with band energies (10 atoms, 32 k-points, bands at 76 k-points): 6 s on 16 vCPUs (AMD EPYC).", "r²SCAN single point with band energies (10 atoms, 32 k-points, bands at 27 k-points): 9 s on 4 vCPUs (AMD EPYC).", "r²SCAN+SOC single point with band energies, 2 runs (10 atoms, 32 k-points): 10 s (bands at 40 k-points) and 31 s (bands at 119 k-points) on 16 vCPUs (AMD EPYC).", "BoltzTraP2, band interpolation and Boltzmann transport (10 atoms, 10 bands, 123 irreducible k-points): 5 s on 4 vCPUs (AMD EPYC).", "BoltzTraP2, band interpolation and search for valleys (10 atoms, 10 bands, 123 irreducible k-points): 2 s on 4 vCPUs (AMD EPYC).", "Together these used 15 vCPU-minutes."]}}